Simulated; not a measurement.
{"formula": "Ca8AuZn2", "space_group": "C2/m", "property": "magnetic moments under pressure", "method": {"name": "r²SCAN, from cells of slightly less and more volume with the shape and atoms relaxed, at 0 K", "program": "dft", "known_error": "In our tests of r²SCAN on three strongly magnetic metals, the net moment's fall with pressure was within 12% of the measured one in two of them, but three times too small in YFe₂, and in 29 crystals whose d ln m/d ln V was 1 or more, another meta-GGA found no magnetic order in half, and typically differed by a factor of two in the rest."}, "notes": ["The values leave out spin–orbit coupling."], "caution": "Some of these results are doubtful; see the notes after them.", "structure": {"cell": {"a": 18.845, "b": 5.273, "c": 7.258, "beta": 106.46}, "sites": [["Ca", "4i", 0.093, 0, 0.4374], ["Ca", "4i", 0.1631, 0, 0.9676], ["Ca", "4i", 0.2914, 0, 0.6821], ["Ca", "4i", 0.4678, 0, 0.2042], ["Au", "2a", 0, 0, 0], ["Zn", "4i", 0.3145, 0, 0.2832]], "relaxed_in": "r²SCAN", "starting_structure": "a calculated one from the Alexandria database"}, "values": {"log_moment_slope_with_log_volume": null, "hydrostatic_bulk_modulus_GPa": 25.3}, "ground_state": {"method": "r²SCAN", "program": "dft", "energy_above_hull_meV_per_atom": 41, "magnetic_order": "ferromagnetic", "kind_of_order_is_decided_in_this_method": false}, "notes_on_the_results": {"notes": ["With 2% less and more volume (steps of 0.02 in ln V), and the shape and atoms relaxed, in the same magnetic order, the pressure changes by +0.52 and −0.49 GPa, which is a bulk modulus of 25.3 GPa. Each 1% of volume changes a by 0.46%, b by 0.26% and c by 0.23%, and the angles too.", "The integral of the spin density's size, which is 0.10 μB per atom, changes by +1.22% when squeezed and by −2.12% when stretched. Those make no single slope, as where the spin state changes. The squeezed side alone gives a d ln m/d ln V of −0.61 and the stretched side −1.06, and neither counts as a result.", "The remaining notes are on the crystal's structure and ground state.", "The magnetic order is undecided, since a rougher run with opposed spins, which are slight within the atomic spheres, ended near or below parallel spins and wasn't followed up. DFT often gives a metal weak moments that the real one lacks, so this one's may not be real."]}, "run_times": {"this_property": ["r²SCAN relaxation in a fixed cell, 7 runs (11 atoms, 240 k-points, spin-polarised): from 59 s (2 steps) to 3.0 min (3 steps) on 16 vCPUs, summing to 13 min."]}}